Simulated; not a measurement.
{"formula": "Mn2Ni9Zn", "space_group": "P4/mmm", "property": "plasma frequency and Fermi velocity", "method": {"name": "r²SCAN", "program": "The DFT code and BoltzTraP2 26.3.1", "known_error": "In our tests on 28 metals, its plasma frequencies missed the measured ones by 13% in the median and were mostly too high, most of all in the magnets Fe and FeSn, at 1.7 and 2.6 times the measured."}, "notes": ["BoltzTraP2 interpolated the bands from 6318 irreducible k-points. The sums over the Fermi surface are at 300 K, without spin–orbit coupling. The plasma frequency is Drude's, unscreened. All electrons are taken to have one mean free path λ, which isn't calculated. Correlations that make electrons heavier are left out.", "These are the figures of the magnetic order that is given, and can change much with that order.", "The remaining notes are on the crystal's structure and ground state.", "r²SCAN can give a metal moments that are too large, or that the real one lacks, and can choose the wrong order."], "structure": {"cell": {"a": 3.549, "c": 10.574}, "sites": [["Mn", "2g", 0, 0, 0.332], ["Ni", "1c", 0.5, 0.5, 0], ["Ni", "2e", 0, 0.5, 0.5], ["Ni", "2h", 0.5, 0.5, 0.3324], ["Ni", "4i", 0, 0.5, 0.1655], ["Zn", "1a", 0, 0, 0]], "relaxed_in": "r²SCAN", "starting_structure": "a calculated one from the Alexandria database"}, "values": {"plasma_frequency_eV": 4.88, "rms_fermi_velocity_1e5_m_per_s": 4.25, "resistivity_times_mean_free_path_1e-16_ohm_m2": 10.2, "lowest_plasma_frequency_eV": 4.56, "highest_plasma_frequency_eV": 5.04, "resistivity_times_mean_free_path_along_best_axis_1e-16_ohm_m2": 9.24, "resistivity_times_mean_free_path_along_worst_axis_1e-16_ohm_m2": 12.7, "spin_polarisation_of_current_percent": 43}, "ground_state": {"method": "r²SCAN", "program": "dft", "energy_above_hull_meV_per_atom": 9, "magnetic_order": "ferromagnetic"}, "notes_on_the_results": {"notes": ["The plasma frequency is 5.04 eV in the ab plane and 4.56 along c, with a root mean square of 4.88.", "The resistivity times λ is 9.24 × 10⁻¹⁶ Ω m² in the ab plane and 12.7 along c, with a harmonic mean of 10.2.", "The mean plasma frequency is 4.13 eV for the majority spin and 2.61 eV for the minority spin, which add in squares. In these sums the two spins have 0.20 and 0.36 states per eV and atom, with root-mean-square velocities of 6.06 and 2.82 × 10⁵ m/s. With one relaxation time, the current's spin polarisation is 43%, in favour of the majority spin."]}, "run_times": {"this_property": ["r²SCAN single point with band energies, 38 runs (12 atoms, 726 k-points, spin-polarised): from 11 s (bands at 60 k-points) to 54 s (bands at 320 k-points) on 16 vCPUs (AMD EPYC), summing to 18 min.", "BoltzTraP2, band interpolation and Boltzmann transport, 5 runs (12 atoms): from 31 s (21 bands, 164 irreducible k-points) to 1.7 min (21 bands, 2,356 irreducible k-points) on 4 vCPUs (AMD EPYC), summing to 4.1 min.", "BoltzTraP2, band interpolation and Boltzmann transport (12 atoms, 21 bands, 6,318 irreducible k-points): 3.4 min on 32 vCPUs (Intel Xeon).", "Together these used 7.0 vCPU-hours."]}}